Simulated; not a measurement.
{"formula": "AgAu2Sn6", "space_group": "C2/m", "property": "Bader charges", "method": {"name": "r²SCAN, with Bader's analysis of the density", "program": "our DFT code", "known_error": "In our tests on over 100 crystals, our DFT code's and VASP's mean charges of an element differed by 0.01 e in the median, and by about 0.3 e at most, in perchlorates, where our DFT code's match a calculation with all the electrons."}, "notes": ["Sites are numbered by element in the order of the structure's list, and are given only where an element's atoms differ by 0.05 e or more.", "A Bader charge is not an oxidation state: in a salt it's usually smaller, and in an alloy it also counts how the atoms share the space.", "Our own script averages the atoms' charges, and gives any maximum of the density on a bond between two like atoms of a non-metal or metalloid to those atoms.", "Electrons between the atoms, as in an electride, count as an atom's unless the density has a maximum there.", "The values leave out spin–orbit coupling.", "The remaining notes are on the crystal's structure and ground state.", "r²SCAN puts grey tin, the reference for Sn, about 0.1 eV per atom too far below white tin, the metal (against the real difference in Mehl et al., arXiv:2010.07168). So a metal's formation energy can be about 0.1 eV too high for each Sn atom, as our fit to measured intermetallics also finds, with a wide scatter. That changes its energy above the hull only where elemental Sn is a competing phase."], "caution": "The crystal's structure or ground state is in some doubt; see the notes after the results.", "structure": {"cell": {"a": 14.13, "b": 4.973, "c": 9.225, "beta": 135.66}, "sites": [["Ag", "2a", 0, 0, 0], ["Au", "4i", 0.3486, 0, 0.7874], ["Sn", "4i", 0.1201, 0, 0.723], ["Sn", "4i", 0.2808, 0, 0.4069], ["Sn", "4i", 0.4295, 0, 0.1726]], "relaxed_in": "r²SCAN", "starting_structure": "a calculated one from the Alexandria database"}, "values": {"mean_charges_e": {"Ag": 0.07, "Au": -0.8, "Sn": 0.25}, "charges_of_unlike_sites_e": {"Sn1": 0.15, "Sn2": 0.38, "Sn3": 0.23}, "mean_basin_volumes_Å3": {"Ag": 21.5, "Au": 23.7, "Sn": 26.3}}, "ground_state": {"method": "r²SCAN", "program": "our DFT code", "energy_above_hull_meV_per_atom": 84, "magnetic_order": "none"}, "notes_on_the_results": {"notes": ["The remaining notes are on the crystal's structure and ground state.", "The crystal's relaxation moved far from the starting structure."]}, "run_times": {"this_property": ["Our DFT code, r²SCAN single point with Bader charges (9 atoms, 400 k-points): 18 s on 16 vCPUs (Intel Xeon)."]}}